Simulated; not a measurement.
{"material": "R-3c AlF₃(0001) on Immm CsS(011)", "family": "junctions of semiconductors and insulators", "design": {"substrate": "CsS", "film": "AlF3", "fit": 1}, "method": "One abrupt interface between two stoichiometric slabs in vacuum, at 0 K, with the film strained to the substrate. Indices are on the axes of each space group's standard setting. Each crystal was relaxed beforehand in r²SCAN+rVV10 in VASP. The learned potential PET-MAD ranked its faces and endings, and with D3 chose the arrangement, and but for magnetic metals and some other magnets set the film's thinning and inner displacements and each slab's far face, which DFT holds as they are. r²SCAN+rVV10 in our DFT code (PAW, 480 eV, dipole correction) relaxed up to 6 Å on each side of the interface, and the same atoms of each slab alone, for up to three pairs of endings. The values are those of the pair with the highest work of separation less the cost of its two cuts, which is the potential's less what the bare slabs gain in DFT. Band edges are those of the unstrained bulk crystals in HSE06, plus any spin–orbit shift from r²SCAN in VASP, lined up by the atoms' potentials in each slab's middle, and followed to the interface along any field there.", "check_against_measurements": {"summary": "The valence offsets were compared with published measurements on 103 pairs, whatever face was measured, and the conduction offsets on 40, many of them derived from measured gaps. They were 0.91 and 0.93 eV off (root mean square). Half of the valence offsets were within 0.38 eV, but 19 missed by over 1 eV, and the worst by 3.9 eV. Sorted afterwards, those with a face that is said to be made neutral by a partly filled plane, or with a warning of a field, did no better than predicting no change, and those with a gap of over 6 eV were about 1.2 eV off. The work and the dipole are unchecked. About a fifth of the library was added after this comparison: most of its magnets, ordered alloys and semimetals, every crystal of over 24 atoms, and those with Pr, Nd or a noble gas.", "properties": {"valence offset": {"bar": "missed, with a mean error in a change of 0.92 eV, against a bar of 0.35 and 1.76 for predicting no change", "least_change_taken_as_resolved": "0.95 eV"}, "conduction offset": {"bar": "missed, with a mean error in a change of 0.70 eV, against a bar of 0.35 and 1.42 for predicting no change", "least_change_taken_as_resolved": "0.95 eV"}}}, "known_limit": "Our DFT code often warns that a k-mesh, which is shifted off Γ, lacks the crystal's symmetry. For 107 bulk crystals with that warning, the HSE06 gaps were within 0.1 eV of VASP's. Its effect on the slabs is untested.", "warnings": ["Nothing tests how far the two crystals would react in time, or whether this interface could be grown. Other faces, endings or oxygen contents can give very different values."], "caution": "Some of these results are doubtful; see the notes after them.", "substrate": {"formula": "CsS", "space_group": "Immm", "lattice_lengths_A": [5.132, 7.331, 8.886], "face": "(011)", "cells_in_the_ending": 1, "outer_planes_before_relaxing": "Cs, S at 0.5 Å, S at 2.1 Å, Cs at 2.7 Å", "on_the_relaxed_bare_face": "each element's outermost atom lies at a depth of 0.0 Å for Cs and 0.5 Å for S", "hse06_gap_eV": 2.7, "r2scan_rvv10_gap_without_spin_orbit_coupling_eV": 1.91, "spin_orbit_coupling_included": true, "bare_ionisation_energy_eV": 3.35, "bare_electron_affinity_eV": 0.65}, "film": {"formula": "AlF3", "space_group": "R-3c", "lattice_lengths_A": [4.795, 4.795, 12.48], "face": "(0001)", "cells_in_the_ending": 2, "outer_planes_before_relaxing": "F₃, Al₂ at 1.0 Å, F₆ at 2.1 Å", "on_the_relaxed_bare_face": "each element's outermost atom lies at a depth of 0.0 Å for F and 1.2 Å for Al", "note": "The lattice lengths are the unstrained crystal's, and the bare levels the strained film's.", "hse06_gap_eV": 10.75, "r2scan_rvv10_gap_without_spin_orbit_coupling_eV": 9.22, "spin_orbit_coupling_included": false, "bare_ionisation_energy_eV": 14.41, "bare_electron_affinity_eV": 3.66}, "fit": "6 cells of AlF₃(0001) on 4 of CsS(011), with [1-210] along [3-11], in 118.2 Å² and 280 atoms; the film is strained by +1.2% and −2.2% in the plane and +0.1% along its normal", "values": {"valence_offset_eV": -9.86, "conduction_offset_eV": -1.82, "work_of_separation_J_per_m2": 0.16, "shortest_distance_across_A": 3.15, "interface_dipole_eV": 1.19, "alignment": "staggered (type II), with the lower conduction edge in AlF₃ and the higher valence edge in CsS"}, "standard_errors": {"work_of_separation_J_per_m2": 0.04, "valence_offset_eV": 0.13, "conduction_offset_eV": 0.13, "interface_dipole_eV": 0.39, "shortest_distance_across_A": 0.11}, "definitions": {"valence_offset_eV": "The film's valence edge less the substrate's.", "conduction_offset_eV": "The film's conduction edge less the substrate's.", "work_of_separation_J_per_m2": "The energy to part the interface into two relaxed slabs, with the film still strained.", "shortest_distance_across_A": "The shortest distance between an atom of the substrate and one of the film.", "interface_dipole_eV": "How far joining raises the film's levels against the substrate's, from where a common vacuum level puts them.", "standard_errors": "Rough allowances for tied endings, a field in a slab, charge in r²SCAN's bands or a semimetal's gap on the k-mesh. They aren't statistical, and leave out the method's own error."}, "search": ["the learned potential PET-MAD, with D3's dispersion, relaxed 32 placings of 2 pairs of endings, and has a work of separation of 0.57 J/m² for this one", "CsS ends, before relaxing and in one cell of its face, in Cs, S at 0.5 Å, S at 2.1 Å, Cs at 2.7 Å", "AlF₃(0001) is made neutral by a partly filled outer plane, and ends, before relaxing and in 2 cells of its face, in F₃, Al₂ at 1.0 Å, F₆ at 2.1 Å"], "other_endings": ["in the same DFT with AlF₃ ending in F, Al at 1.0 Å, F₅ at 2.1 Å, which ranks 0.00 J/m² behind: valence offset −9.61 eV, conduction offset −1.56 eV, dipole +0.41 eV and work of separation 0.08 J/m², with a bare ionisation energy of 13.37 eV for AlF₃ and F–Cs nearest across (its joined cell's furthest atom, of F, moved 1.66 Å; less sure, for a rearranged joined cell and a rearranged bare slab)", "another pair of endings ties with the first, in this ranking or in the potential's alone, so its values could have come first"], "bonding": "shortest distance across 3.15 Å (F–Cs, the film's atom first); contacts within 1.17 times their covalent radii and 0.7 Å of both atoms' shortest: F–Cs 7.6 per nm² at 3.15–3.48 Å", "structure": {"cell_A": [[-7.698, 5.76, 0.0], [-5.132, -11.519, 0.0], [0.0, 0.0, 56.0]], "symbols": "Cs S S Cs Cs S S Cs Cs S S Cs Cs S S Cs Cs S S Cs Cs S S Cs Cs S S Cs Cs S S Cs Cs S S Cs Cs S S Cs Cs S S Cs Cs S S Cs Cs S S Cs Cs S S Cs Cs S S Cs Cs S S Cs F F F Al Al F F F F F F Al Al F F F F F F Al Al F F F F F F Al Al F F F F F F Al Al F F F F F F Al Al F F F F F F Al Al F F F F F F Al Al F F F F F F Al Al F F F F F F Al Al F F F F F F Al Al F F F F F F Al Al F F F F F F Al Al F F F F F F Al Al F F F F F F Al Al F F F F F F Al Al F F F F F F Al Al F F F F F F Al Al F F F F F F Al Al F F F F F F Al Al F F F F F F Al Al F F F F F F Al Al F F F F F F Al Al F F F F F F Al Al F F F F F F Al Al F F F F F F Al Al F F F F F F Al Al F F F", "substrate_atoms": 64, "positions_from_the_learned_potential_A": [[-7.7, -3.21, 7.13], [-5.14, -5.46, 7.63], [-5.14, -4.13, 9.28], [-5.14, -0.65, 9.78], [-5.13, -4.29, 12.77], [-5.13, -0.81, 13.29], [-7.7, -5.23, 14.92], [-7.7, -1.76, 15.44], [-7.7, -5.38, 18.43], [-7.7, -1.91, 18.95], [-7.7, -0.57, 20.57], [-5.13, -2.85, 21.09], [-7.7, -0.76, 24.15], [-5.14, -3.08, 24.53], [-5.12, -1.74, 26.13], [-7.69, -3.95, 27.08], [-2.57, -3.21, 7.13], [-7.7, 0.3, 7.63], [-7.7, 1.63, 9.28], [-7.7, 5.11, 9.78], [-7.7, 1.47, 12.77], [-7.7, 4.95, 13.29], [-2.57, -5.23, 14.92], [-2.57, -1.76, 15.44], [-2.57, -5.38, 18.43], [-2.57, -1.91, 18.95], [-2.57, -0.57, 20.57], [-7.7, 2.91, 21.09], [-2.58, -0.73, 24.12], [-7.7, 2.75, 24.54], [-7.72, 4.11, 26.13], [-2.5, -3.94, 26.9], [-5.14, 2.55, 7.13], [-2.57, 0.3, 7.63], [-2.57, 1.63, 9.28], [-7.7, -6.41, 9.78], [-2.57, 1.47, 12.77], [-7.7, -6.57, 13.29], [-5.13, 0.53, 14.92], [-10.26, -7.52, 15.44], [-5.13, 0.38, 18.43], [-10.26, -7.67, 18.95], [-10.26, -6.33, 20.57], [-7.7, -8.61, 21.09], [-10.26, -6.49, 24.14], [-7.7, -8.81, 24.6], [-7.71, -7.45, 26.18], [-5.19, 1.88, 26.94], [-5.14, -8.97, 7.13], [-10.27, -5.46, 7.63], [-10.27, -4.13, 9.28], [-10.27, -0.65, 9.78], [-10.26, -4.29, 12.77], [-10.26, -0.81, 13.29], [-5.13, -10.99, 14.92], [-5.13, -7.52, 15.44], [-5.13, -11.14, 18.43], [-5.13, -7.67, 18.95], [-5.13, -6.33, 20.57], [-10.26, -2.85, 21.09], [-5.13, -6.54, 24.15], [-10.26, -3.07, 24.61], [-10.27, -1.71, 26.2], [-5.2, -9.64, 27.15], [-8.13, 3.02, 48.87], [-4.48, 1.77, 48.39], [-5.05, -0.8, 48.64], [-8.35, 2.99, 47.27], [-4.6, 0.34, 47.53], [-5.9, 0.87, 46.41], [-3.32, 0.93, 46.34], [-9.16, -8.06, 46.38], [-10.57, -5.84, 46.52], [-7.14, 3.93, 46.44], [-4.4, -1.25, 46.34], [-7.24, 0.45, 45.34], [-11.98, -6.13, 45.36], [-4.39, 2.1, 44.29], [-6.88, 1.93, 44.32], [-6.19, -0.54, 44.29], [-0.53, -0.81, 44.3], [-11.57, -4.77, 44.3], [-5.8, 4.26, 44.36], [-5.69, 2.79, 43.27], [-6.11, -2.02, 43.25], [-3.14, 0.59, 42.22], [-4.92, -1.18, 42.22], [-5.57, 1.31, 42.22], [-6.98, 3.47, 42.22], [-9.62, -7.9, 42.22], [-10.27, -5.41, 42.22], [-4.55, 0.24, 41.18], [-8.4, 3.12, 41.18], [-5.96, -0.12, 40.14], [-4.18, 1.65, 40.13], [-3.53, -0.84, 40.13], [-10.67, -6.84, 40.14], [-8.03, 4.53, 40.13], [-7.38, 2.04, 40.13], [-7.26, 0.56, 39.09], [-11.96, -6.16, 39.09], [-0.43, 0.27, 38.05], [-10.76, -5.34, 38.05], [-2.86, 0.99, 38.05], [-4.28, 3.15, 38.05], [-6.06, 1.38, 38.05], [-6.71, 3.87, 38.05], [-6.12, -2.0, 37.01], [-5.69, 2.8, 37.01], [-3.25, -0.44, 35.97], [-5.75, -0.59, 35.97], [-0.82, -1.16, 35.97], [-7.1, 2.44, 35.97], [-10.45, -7.31, 35.97], [-4.67, 1.72, 35.97], [-4.56, 0.26, 34.96], [-8.41, 3.12, 34.98], [-10.54, -5.76, 33.86], [-7.2, 3.91, 33.91], [-4.47, -1.22, 33.84], [-5.88, 0.94, 33.88], [-3.37, 1.08, 33.83], [-9.19, -7.93, 33.89], [-11.94, -6.22, 32.9], [-7.32, 0.62, 32.88], [-0.55, -0.81, 31.76], [-11.69, -4.78, 31.71], [-5.83, 4.27, 31.83], [-4.33, 2.2, 31.75], [-6.98, 2.05, 31.83], [-6.21, -0.43, 31.8], [-1.87, 0.01, 31.03], [-5.73, 2.69, 30.74], [-5.73, 3.76, 29.45], [-1.82, 0.07, 29.4], [-5.58, 1.26, 29.83], [-4.71, -4.66, 48.87], [-8.76, -0.15, 48.39], [-9.32, -2.72, 48.64], [-4.92, -4.69, 47.27], [-8.88, -1.58, 47.53], [-10.18, -1.05, 46.41], [-7.6, -0.99, 46.34], [-8.3, 1.54, 46.38], [-2.01, -2.0, 46.52], [-3.72, -3.75, 46.44], [-8.68, -3.17, 46.34], [-3.81, -7.23, 45.34], [-3.42, -2.29, 45.36], [-8.66, 0.18, 44.29], [-3.46, -5.75, 44.32], [-10.46, -2.46, 44.29], [-4.81, -2.73, 44.3], [-3.01, -0.93, 44.3], [-2.38, -3.42, 44.36], [-2.27, -4.89, 43.27], [-10.38, -3.94, 43.25], [-7.41, -1.33, 42.22], [-9.19, -3.1, 42.22], [-9.85, -0.61, 42.22], [-3.56, -4.21, 42.22], [-8.77, 1.7, 42.22], [-1.72, -1.57, 42.22], [-8.82, -1.68, 41.18], [-4.98, -4.56, 41.18], [-10.24, -2.04, 40.14], [-8.46, -0.27, 40.13], [-7.8, -2.76, 40.13], [-2.11, -3.0, 40.14], [-4.61, -3.15, 40.13], [-3.95, -5.64, 40.13], [-3.84, -7.12, 39.09], [-3.41, -2.32, 39.09], [-4.7, -1.65, 38.05], [-2.21, -1.5, 38.05], [-7.14, -0.93, 38.05], [-8.55, 1.23, 38.05], [-10.33, -0.54, 38.05], [-3.29, -3.81, 38.05], [-10.39, -3.92, 37.01], [-2.27, -4.88, 37.01], [-7.53, -2.36, 35.97], [-10.02, -2.51, 35.97], [-5.1, -3.08, 35.97], [-3.68, -5.24, 35.97], [-1.9, -3.47, 35.97], [-8.94, -0.2, 35.97], [-8.82, -1.68, 34.97], [-4.98, -4.55, 34.99], [-2.0, -1.9, 33.87], [-3.77, -3.73, 33.89], [-8.72, -3.19, 33.85], [-10.12, -1.03, 33.9], [-7.64, -0.86, 33.85], [-8.37, 1.65, 33.87], [-3.42, -2.31, 32.92], [-3.85, -7.0, 32.89], [-4.81, -2.7, 31.74], [-3.18, -0.86, 31.72], [-2.41, -3.24, 31.76], [-8.63, 0.14, 31.71], [-3.34, -5.58, 31.94], [-10.48, -2.34, 31.72], [-6.17, -1.95, 31.03], [-2.2, -4.71, 30.78], [-8.75, 1.76, 29.75], [-6.26, -2.03, 29.41], [-3.36, -5.04, 29.59], [-8.99, -6.58, 48.87], [-5.34, -7.83, 48.39], [-5.9, -10.4, 48.64], [-9.2, -6.61, 47.27], [-5.45, -9.26, 47.53], [-6.76, -8.73, 46.41], [-4.18, -8.67, 46.34], [-4.88, -6.14, 46.38], [-6.29, -3.92, 46.52], [-8.0, -5.67, 46.44], [-5.26, -10.85, 46.34], [-8.09, -9.15, 45.34], [-7.7, -4.21, 45.36], [-5.24, -7.5, 44.29], [-7.74, -7.67, 44.32], [-1.91, 1.38, 44.29], [-9.08, -4.65, 44.3], [-7.29, -2.85, 44.3], [-6.66, -5.34, 44.36], [-6.55, -6.81, 43.27], [-1.83, -0.1, 43.25], [-11.69, -3.25, 42.22], [-5.77, -10.78, 42.22], [-6.43, -8.29, 42.22], [-7.84, -6.13, 42.22], [-5.34, -5.98, 42.22], [-6.0, -3.49, 42.22], [-5.4, -9.36, 41.18], [-9.25, -6.48, 41.18], [-6.82, -9.72, 40.14], [-5.04, -7.95, 40.13], [-12.08, -4.68, 40.13], [-6.39, -4.92, 40.14], [-8.88, -5.07, 40.13], [-8.23, -7.56, 40.13], [-8.11, -9.04, 39.09], [-7.68, -4.24, 39.09], [-8.98, -3.57, 38.05], [-6.48, -3.42, 38.05], [-11.41, -2.85, 38.05], [-5.13, -6.45, 38.05], [-6.91, -8.22, 38.05], [-7.57, -5.73, 38.05], [-1.84, -0.08, 37.01], [-6.54, -6.8, 37.01], [-11.81, -4.28, 35.97], [-6.6, -10.19, 35.97], [-9.37, -5.0, 35.97], [-7.96, -7.16, 35.97], [-6.18, -5.39, 35.97], [-5.52, -7.88, 35.97], [-5.4, -9.35, 34.95], [-9.26, -6.47, 34.99], [-6.25, -3.82, 33.89], [-8.03, -5.69, 33.91], [-5.29, -10.84, 33.83], [-6.71, -8.66, 33.88], [-4.23, -8.53, 33.79], [-4.9, -6.01, 33.91], [-7.65, -4.29, 32.92], [-8.15, -8.94, 32.89], [-9.06, -4.68, 31.77], [-7.44, -2.83, 31.76], [-6.59, -5.27, 31.86], [-5.15, -7.28, 31.7], [-7.79, -7.53, 31.79], [-7.06, -9.98, 31.78], [-10.39, -3.9, 31.04], [-6.58, -6.79, 30.71], [-7.16, -5.7, 29.55], [-10.37, -3.9, 29.4], [-6.28, -8.12, 29.7]], "relaxed_positions_A": [[-7.7, -3.21, 7.13], [-5.14, -5.46, 7.63], [-5.14, -4.13, 9.28], [-5.14, -0.65, 9.78], [-5.13, -4.29, 12.77], [-5.13, -0.81, 13.29], [-7.7, -5.23, 14.92], [-7.7, -1.76, 15.44], [-7.7, -5.38, 18.43], [-7.7, -1.91, 18.95], [-7.7, -0.57, 20.57], [-5.13, -2.85, 21.09], [-7.72, -0.73, 24.13], [-5.14, -3.02, 24.62], [-5.13, -1.64, 26.21], [-7.67, -3.93, 26.9], [-2.57, -3.21, 7.13], [-7.7, 0.3, 7.63], [-7.7, 1.63, 9.28], [-7.7, 5.11, 9.78], [-7.7, 1.47, 12.77], [-7.7, 4.95, 13.29], [-2.57, -5.23, 14.92], [-2.57, -1.76, 15.44], [-2.57, -5.38, 18.43], [-2.57, -1.91, 18.95], [-2.57, -0.57, 20.57], [-7.7, 2.91, 21.09], [-2.59, -0.69, 24.08], [-7.71, 2.79, 24.57], [-7.72, 4.16, 26.17], [-2.53, -3.88, 26.77], [-5.14, 2.55, 7.13], [-2.57, 0.3, 7.63], [-2.57, 1.63, 9.28], [-7.7, -6.41, 9.78], [-2.57, 1.47, 12.77], [-7.7, -6.57, 13.29], [-5.13, 0.53, 14.92], [-10.26, -7.52, 15.44], [-5.13, 0.38, 18.43], [-10.26, -7.67, 18.95], [-10.26, -6.33, 20.57], [-7.7, -8.61, 21.09], [-10.26, -6.44, 24.11], [-7.7, -8.76, 24.62], [-7.71, -7.4, 26.24], [-5.19, 1.9, 26.79], [-5.14, -8.97, 7.13], [-10.27, -5.46, 7.63], [-10.27, -4.13, 9.28], [-10.27, -0.65, 9.78], [-10.26, -4.29, 12.77], [-10.26, -0.81, 13.29], [-5.13, -10.99, 14.92], [-5.13, -7.52, 15.44], [-5.13, -11.14, 18.43], [-5.13, -7.67, 18.95], [-5.13, -6.33, 20.57], [-10.26, -2.85, 21.09], [-5.13, -6.49, 24.13], [-10.27, -3.02, 24.74], [-10.27, -1.61, 26.32], [-5.2, -9.64, 26.92], [-8.13, 3.01, 48.86], [-4.48, 1.77, 48.37], [-5.04, -0.81, 48.63], [-8.34, 2.99, 47.26], [-4.59, 0.34, 47.51], [-5.9, 0.87, 46.4], [-3.32, 0.93, 46.32], [-9.15, -8.07, 46.37], [-10.56, -5.85, 46.5], [-7.14, 3.92, 46.43], [-4.4, -1.25, 46.33], [-7.23, 0.44, 45.33], [-11.97, -6.14, 45.35], [-4.38, 2.09, 44.28], [-6.88, 1.93, 44.3], [-6.18, -0.55, 44.27], [-0.53, -0.81, 44.29], [-11.56, -4.77, 44.29], [-5.8, 4.25, 44.34], [-5.69, 2.78, 43.25], [-6.1, -2.02, 43.24], [-3.13, 0.58, 42.2], [-4.91, -1.19, 42.21], [-5.57, 1.31, 42.2], [-6.98, 3.46, 42.2], [-9.62, -7.91, 42.21], [-10.27, -5.41, 42.2], [-4.54, 0.23, 41.16], [-8.39, 3.11, 41.16], [-5.96, -0.13, 40.12], [-4.18, 1.65, 40.12], [-3.52, -0.85, 40.12], [-10.66, -6.84, 40.12], [-8.02, 4.53, 40.12], [-7.37, 2.03, 40.12], [-7.25, 0.55, 39.08], [-11.96, -6.17, 39.08], [-0.42, 0.26, 38.04], [-10.76, -5.35, 38.04], [-2.86, 0.99, 38.04], [-4.27, 3.14, 38.04], [-6.05, 1.37, 38.04], [-6.71, 3.86, 38.04], [-6.11, -2.01, 37.0], [-5.68, 2.79, 37.0], [-3.25, -0.45, 35.96], [-5.74, -0.59, 35.96], [-0.81, -1.17, 35.95], [-7.1, 2.43, 35.96], [-10.45, -7.31, 35.96], [-4.66, 1.71, 35.95], [-4.55, 0.25, 34.91], [-8.41, 3.12, 34.92], [-10.55, -5.78, 33.87], [-7.21, 3.94, 33.9], [-4.46, -1.23, 33.84], [-5.88, 0.92, 33.88], [-3.37, 1.09, 33.84], [-9.17, -7.95, 33.89], [-11.93, -6.22, 32.82], [-7.31, 0.6, 32.83], [-0.55, -0.77, 31.72], [-11.64, -4.78, 31.7], [-5.82, 4.24, 31.83], [-4.35, 2.2, 31.74], [-6.94, 2.03, 31.84], [-6.23, -0.47, 31.81], [-1.86, 0.02, 30.91], [-5.73, 2.61, 30.65], [-5.69, 3.73, 29.44], [-1.83, 0.07, 29.3], [-5.55, 1.14, 29.86], [-4.71, -4.67, 48.86], [-8.76, -0.15, 48.37], [-9.32, -2.73, 48.63], [-4.92, -4.69, 47.26], [-8.87, -1.58, 47.51], [-10.17, -1.05, 46.4], [-7.59, -0.99, 46.32], [-8.3, 1.53, 46.37], [-2.01, -2.01, 46.5], [-3.72, -3.76, 46.43], [-8.68, -3.17, 46.33], [-3.81, -7.24, 45.33], [-3.42, -2.3, 45.35], [-8.66, 0.17, 44.28], [-3.46, -5.75, 44.3], [-10.46, -2.47, 44.27], [-4.8, -2.73, 44.29], [-3.01, -0.93, 44.29], [-2.38, -3.43, 44.34], [-2.27, -4.9, 43.25], [-10.38, -3.94, 43.24], [-7.41, -1.34, 42.2], [-9.19, -3.11, 42.21], [-9.84, -0.61, 42.2], [-3.56, -4.22, 42.2], [-8.76, 1.69, 42.21], [-1.72, -1.57, 42.2], [-8.82, -1.69, 41.16], [-4.97, -4.57, 41.16], [-10.23, -2.04, 40.12], [-8.45, -0.27, 40.12], [-7.8, -2.77, 40.12], [-2.11, -3.0, 40.12], [-4.6, -3.15, 40.12], [-3.95, -5.65, 40.12], [-3.83, -7.13, 39.08], [-3.4, -2.33, 39.08], [-4.7, -1.66, 38.04], [-2.2, -1.51, 38.04], [-7.13, -0.93, 38.04], [-8.55, 1.22, 38.04], [-10.33, -0.55, 38.04], [-3.28, -3.81, 38.04], [-10.39, -3.93, 37.0], [-2.26, -4.89, 37.0], [-7.52, -2.37, 35.96], [-10.02, -2.51, 35.96], [-5.09, -3.09, 35.95], [-3.68, -5.24, 35.96], [-1.89, -3.47, 35.96], [-8.94, -0.21, 35.95], [-8.82, -1.7, 34.91], [-4.98, -4.56, 34.92], [-2.01, -1.92, 33.87], [-3.79, -3.71, 33.87], [-8.7, -3.19, 33.84], [-10.12, -1.06, 33.89], [-7.64, -0.85, 33.86], [-8.35, 1.64, 33.87], [-3.42, -2.3, 32.84], [-3.84, -7.01, 32.81], [-4.81, -2.66, 31.7], [-3.12, -0.85, 31.71], [-2.38, -3.26, 31.76], [-8.65, 0.16, 31.74], [-3.32, -5.6, 31.92], [-10.5, -2.36, 31.7], [-6.17, -1.93, 30.9], [-2.2, -4.7, 30.7], [-8.66, 1.68, 29.76], [-6.41, -2.02, 29.31], [-3.44, -4.87, 29.61], [-8.98, -6.59, 48.86], [-5.34, -7.83, 48.37], [-5.9, -10.41, 48.63], [-9.2, -6.61, 47.26], [-5.45, -9.26, 47.51], [-6.75, -8.73, 46.4], [-4.17, -8.67, 46.32], [-4.87, -6.15, 46.37], [-6.28, -3.93, 46.5], [-7.99, -5.68, 46.43], [-5.25, -10.85, 46.33], [-8.09, -9.16, 45.33], [-7.7, -4.22, 45.35], [-5.24, -7.51, 44.28], [-7.73, -7.67, 44.3], [-1.9, 1.37, 44.27], [-9.08, -4.65, 44.29], [-7.29, -2.85, 44.29], [-6.65, -5.35, 44.34], [-6.54, -6.82, 43.25], [-1.82, -0.1, 43.24], [-11.68, -3.26, 42.2], [-5.77, -10.79, 42.21], [-6.42, -8.29, 42.2], [-7.84, -6.14, 42.2], [-5.34, -5.99, 42.21], [-5.99, -3.49, 42.2], [-5.4, -9.37, 41.16], [-9.25, -6.49, 41.16], [-6.81, -9.72, 40.12], [-5.03, -7.95, 40.12], [-12.08, -4.69, 40.12], [-6.38, -4.92, 40.12], [-8.88, -5.07, 40.12], [-8.23, -7.57, 40.12], [-8.11, -9.05, 39.08], [-7.68, -4.25, 39.08], [-8.98, -3.58, 38.04], [-6.48, -3.43, 38.04], [-11.41, -2.85, 38.04], [-5.13, -6.46, 38.04], [-6.91, -8.23, 38.04], [-7.56, -5.73, 38.04], [-1.84, -0.09, 37.0], [-6.54, -6.81, 37.0], [-11.8, -4.28, 35.96], [-6.6, -10.19, 35.96], [-9.37, -5.01, 35.95], [-7.95, -7.16, 35.96], [-6.17, -5.39, 35.96], [-5.52, -7.89, 35.95], [-5.39, -9.36, 34.89], [-9.26, -6.48, 34.92], [-6.27, -3.84, 33.89], [-8.04, -5.66, 33.9], [-5.27, -10.84, 33.82], [-6.71, -8.68, 33.87], [-4.23, -8.51, 33.8], [-4.87, -6.02, 33.9], [-7.64, -4.29, 32.83], [-8.14, -8.94, 32.83], [-9.07, -4.65, 31.76], [-7.38, -2.83, 31.75], [-6.58, -5.29, 31.85], [-5.17, -7.28, 31.7], [-7.77, -7.53, 31.8], [-7.07, -10.01, 31.77], [-10.38, -3.9, 30.92], [-6.59, -6.85, 30.63], [-7.2, -5.76, 29.54], [-10.36, -3.93, 29.3], [-6.28, -8.26, 29.77]], "largest_force_eV_per_A": 0.073}, "notes_on_the_results": {"warnings": ["AlF₃'s bare levels, and so the dipole, are those of its partly filled plane, and may be far from a real surface's. So may the line-up, where the crystals hardly bond.", "The joined cell has rearranged, moving an atom of F in AlF₃ by 2.0 Å, and another search could end elsewhere.", "The calculated cell of CsS differs in shape from its measured one by over 5%, so the fit and the strains may not be the real crystal's.", "Alone, the slab of AlF₃ has rearranged, moving an atom of F by 1.8 Å, much as in the joined cell. Its bare levels are that slab's, and the work is measured against it."]}, "run_times": ["structure search with the learned potential PET-MAD and D3 (280 atoms): 1,418 s on 16 vCPUs (AMD EPYC).", "r²SCAN+rVV10 potentials and edges of a bulk crystal in our DFT code, 2 runs (4 to 8 atoms): 5 to 9 s each on 16 vCPUs (AMD EPYC).", "HSE06 band edges of a bulk crystal in our DFT code, 2 runs (4 to 8 atoms): 7 to 10 s each on 16 vCPUs (AMD EPYC, Intel Xeon).", "r²SCAN+rVV10 relaxation of a slab in our DFT code, 5 runs (64 to 280 atoms): 53 to 1,227 s each on 16 vCPUs (AMD EPYC).", "r²SCAN+rVV10 single point of a slab in our DFT code, 5 runs (64 to 280 atoms): 63 to 455 s each on 16 vCPUs (AMD EPYC, Intel Xeon)."]}